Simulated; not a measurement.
{"formula": "Li4FeSbTe2O12", "space_group": "P1", "property": "band gap", "method": {"name": "HSE06, without phonons or spin–orbit coupling, but for the values that name the coupling", "program": "dft", "known_error": "In our tests on 44 magnetic insulators of 3d metals, HSE06 missed the measured gap, mostly an edge of absorption, by 0.7 eV on average, and was usually too wide."}, "notes": ["Excitations within a partly filled d shell can absorb light far below this gap.", "That is with the moments along c, and is only an estimate, since a magnet's band edges may be other states in the two methods.", "The remaining notes are on the crystal's structure and ground state.", "r²SCAN+U can choose the wrong magnetic order, or give one to a crystal that really has none."], "structure": {"cell": {"a": 5.086, "b": 5.362, "c": 7.401, "alpha": 85.91, "beta": 89.95, "gamma": 89.9}, "sites": [["Li", "1a", 0, 0, 0], ["Li", "1a", 0.0059, 0.0192, 0.5403], ["Li", "1a", 0.5015, 0.463, 0.9932], ["Li", "1a", 0.5078, 0.4831, 0.5358], ["Fe", "1a", 0.0044, 0.4387, 0.736], ["Sb", "1a", 0.5036, 0.92, 0.236], ["Te", "1a", 0.0046, 0.4215, 0.2342], ["Te", "1a", 0.5028, 0.9237, 0.7331], ["O", "1a", 0.1291, 0.3975, 0.9949], ["O", "1a", 0.1772, 0.0971, 0.2961], ["O", "1a", 0.2055, 0.7378, 0.6609], ["O", "1a", 0.3132, 0.2195, 0.6669], ["O", "1a", 0.3261, 0.5911, 0.2958], ["O", "1a", 0.3705, 0.9033, 0.984], ["O", "1a", 0.6414, 0.9052, 0.4822], ["O", "1a", 0.6721, 0.6068, 0.7826], ["O", "1a", 0.7001, 0.2263, 0.1541], ["O", "1a", 0.8132, 0.0964, 0.7837], ["O", "1a", 0.8166, 0.7251, 0.1554], ["O", "1a", 0.8761, 0.4038, 0.4708]], "relaxed_in": "r²SCAN+U (U = 2.5 eV on Fe)", "starting_structure": "a calculated one from the Materials Project"}, "values": {"band_gap_eV": 3.39, "gap_type": null, "least_direct_gap_eV": null, "band_gap_with_spin_orbit_eV": 3.4, "sizes_of_the_largest_moments_within_atomic_spheres_μB": {"Fe": 4.02}}, "ground_state": {"method": "r²SCAN+U", "program": "dft", "energy_above_hull_meV_per_atom": 23, "band_gap_eV": 2.39, "band_gap_with_spin_orbit_eV": 2.4, "magnetic_order": "antiferromagnetic"}, "notes_on_the_results": {"notes": ["Whether the gap is direct is left open, since the calculated cell, of 40 atoms, is nearly 4 copies of a smaller one, whose bands it folds together.", "The gap with spin–orbit coupling is HSE06's, plus the 0.01 eV that the coupling adds to the gap in r²SCAN+U on this structure."]}, "run_times": {"this_property": ["HSE06 single point (40 atoms, 16 k-points, spin-polarised): 2.8 min on 16 vCPUs (Intel Xeon)."]}}